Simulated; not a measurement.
{"formula": "KLiCdH4", "space_group": "P6_3", "property": "spin–orbit splittings at the band edges", "method": {"name": "r²SCAN with spin–orbit coupling", "program": "dft", "known_error": "In our tests on 11 semiconductors with no atom heavier than tellurium, r²SCAN's split-off energies were typically 5% under the measured ones (in Carrier and Wei, arXiv:cond-mat/0403409), while its gaps are usually too narrow, and its spin splittings have had only one test against measurement (Sakano et al., arXiv:1205.3005)."}, "notes": ["The bands, and so the gap, were made self-consistent with spin–orbit coupling, with no atom moved.", "Coordinates of k are in the reciprocal axes of the conventional cell.", "The remaining notes are on the crystal's structure and ground state.", "The gap in r²SCAN is typically 20 to 30% too narrow, by our tests."], "structure": {"cell": {"a": 5.334, "c": 9.108}, "sites": [["K", "2a", 0, 0, 0], ["Li", "2b", "1/3", "2/3", 0.1961], ["Cd", "2b", "1/3", "2/3", 0.7948], ["H", "2b", "1/3", "2/3", 0.9958], ["H", "6c", 0.0072, 0.6688, 0.7405]], "relaxed_in": "r²SCAN", "starting_structure": "a calculated one, made by putting other elements into a structure from the Materials Project or the Crystallography Open Database and relaxing it with the learned potential PET-OMat"}, "values": {"r²SCAN_gap_without_the_coupling_eV": 4.47, "r²SCAN_gap_with_the_coupling_eV": 4.44, "valence_top_at": "near k = (0.08, 0.04, 0)", "conduction_bottom_at": "near k = (0.31, 0.02, 0)", "valence_spin_splitting_meV": 41, "conduction_spin_splitting_meV": 5}, "ground_state": {"method": "r²SCAN", "program": "dft", "energy_above_hull_meV_per_atom": 35, "magnetic_order": "none"}, "notes_on_the_results": {"notes": ["Without the coupling, neither edge is a threefold level that lies clear of the other bands, so no split-off energy is given.", "Spins at the valence edge: the band's two branches lie 41 meV apart. The edge lies 0.150 Å⁻¹ from Γ, where time reversal makes them meet, and 41 meV higher than the band there. That is more than the splitting, so the edge has been moved by something else, and no linear coefficient describes it. Close to Γ the band's branches part by 2αk, with α of 0.44 eV Å across [0 0 1] and next to nothing along it, which doesn't count as the edge's.", "Spins at the conduction edge: the band's two branches lie 5.1 meV apart. The edge is a valley away from the k-points at which time reversal makes them meet, so it has no linear coefficient."]}, "run_times": {"this_property": ["r²SCAN+SOC single point with band energies (14 atoms, 75 k-points, with a search for the band edges over many further k-points): 21 s on 16 vCPUs (Intel Xeon)."]}}